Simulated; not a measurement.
{"formula": "Li3NbO4", "space_group": "I-43m", "property": "band gap", "method": {"name": "HSE06, without phonons or spin–orbit coupling, but for the values that name the coupling", "program": "dft", "known_error": "In our tests on 35 oxides of early transition metals to which it gave over 4 eV, HSE06's gap was always wider than the measured one, mostly an edge of absorption, by 1.0 eV on average."}, "structure": {"cell": {"a": 8.397}, "sites": [["Li", "24g", 0.121, 0.121, 0.3938], ["Nb", "8c", 0.3594, 0.3594, 0.3594], ["O", "8c", 0.1134, 0.1134, 0.1134], ["O", "24g", 0.1229, 0.1229, 0.6373]], "relaxed_in": "r²SCAN", "starting_structure": "a measured one from the Crystallography Open Database"}, "values": {"band_gap_eV": 5.51, "gap_type": "direct", "valence_top_at": "Γ", "conduction_bottom_at": "Γ", "least_direct_gap_eV": 5.51, "band_gap_with_spin_orbit_eV": 5.5}, "ground_state": {"method": "r²SCAN", "program": "dft", "energy_above_hull_meV_per_atom": 0, "band_gap_eV": 4.48, "magnetic_order": "none"}, "notes_on_the_results": {"notes": ["The gap with spin–orbit coupling is HSE06's, less the 0.01 eV that the coupling takes from the gap in r²SCAN on this structure."]}, "run_times": {"this_property": ["HSE06 single point (32 atoms, 3×3×3 k-mesh): 23 s on 16 vCPUs (Intel Xeon).", "r²SCAN+SOC single point with band energies (32 atoms, 32 k-points, with a search for the band edges): 1.8 min on 16 vCPUs (AMD EPYC).", "Together these used 35 vCPU-minutes.", "Of these, the runs added for a study of the band edges with spin–orbit coupling used 29 vCPU-minutes."]}}